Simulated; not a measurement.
{"series": "chd* → cyclo[CH2CHCHCHCHCH]* + H* (chd is 1,3-cyclohexadiene, C6H8) on Ru(0001)", "what_changes": "the layer that covers the face", "about": "These values are gathered from the members' own records, and the series may have further members that aren't given here. A pair of members is compared in the methods that have both. The methods disagree on it if two put it in opposite orders, each by more than any stated margin, and it's otherwise too close to tell if one is within that margin. Signs are counted likewise. A percentage is null where the mean size is within the margin. Agreement between methods doesn't show that they're right.", "quantities": [{"quantity": "the top above the free molecule, in eV", "methods_and_checks": ["Plane-wave PAW DFT. rev-vdW-DF2 made the structures and vibrations, from starts that learned potentials proposed, and r²SCAN+rVV10, optB88-vdW and RPBE are single points on those structures. optB88-vdW is close kin to rev-vdW-DF2, so their agreement shows little. RPBE has no dispersion, so it binds large fragments too weakly, to the slab and to each other. A star marks what is adsorbed. Energies are electronic, with no zero-point energy unless they say so. PET-MAD ran with D3 dispersion. A covered cell keeps its whole layer, and no barrier to getting through that is counted. Against 15 barriers of small molecules on Ru, Rh, Ir and NiAl, derived from measurements (three are those of functionals that match molecular beams, one of them RPBE), the mean absolute error was 0.41 eV (46% of the mean size) in rev-vdW-DF2, 0.50 (55%) in r²SCAN+rVV10, 0.35 (39%) in optB88-vdW and 0.16 (18%) in RPBE. On average rev-vdW-DF2 put the 7 from the gas 0.56 eV (77%) too low, the 5 splittings on the surface 0.29 eV (31%) too low and the 3 recombinations 0.28 eV (22%) too high. In rev-vdW-DF2, 29 differences between them of over 0.2 eV (0.87 on average) were 58% off, and 86% had the right sign. So rev-vdW-DF2 missed our pass mark (0.2 eV and 25%, with differences under 50% off and 85% right in sign). RPBE met it. Trends between faces are barely tested. No measured case had a halogen, a precursor or a large ligand, or was on Mo or a silicide. That check is of clean faces. Among spectators only two values were checked, water's binding among O on Ru and CO's barrier to burning among O on Rh (with 0.44 of a layer, against the measured 0.5), and the mean absolute error was 0.18 eV (20% of the mean size) in rev-vdW-DF2, 0.33 (37%) in r²SCAN+rVV10, 0.18 (21%) in optB88-vdW and 0.27 (30%) in RPBE. These are too few for a pass."], "members": [{"member": "none", "rev-vdW-DF2": -2.46, "r²SCAN+rVV10": -2.87, "optB88-vdW": -2.2, "RPBE": -0.62}, {"member": "cymene*, 1 in the cell, or 0.6 a nm² (cymene is p-cymene, C10H14)", "note": "Its own record lists doubts.", "rev-vdW-DF2": -2.21, "r²SCAN+rVV10": -2.57, "optB88-vdW": -1.99, "RPBE": -0.29}, {"member": "PhEt*, 2 in the cell, or 1.3 a nm² (PhEt is ethylbenzene, C8H10)", "note": "Its own record lists doubts.", "rev-vdW-DF2": -2.04, "r²SCAN+rVV10": -2.39, "optB88-vdW": -1.83, "RPBE": -0.11}, {"member": "cod*, 2 in the cell, or 1.3 a nm² (cod is 1,5-cyclooctadiene, C8H12)", "note": "Its own record lists doubts.", "rev-vdW-DF2": -2.05, "r²SCAN+rVV10": -2.41, "optB88-vdW": -1.87, "RPBE": -0.15}, {"member": "dmbd*, 2 in the cell, or 1.3 a nm² (dmbd is 2,3-dimethylbutadiene, C6H10)", "note": "Its own record lists doubts.", "rev-vdW-DF2": -2.13, "r²SCAN+rVV10": -2.49, "optB88-vdW": -1.91, "RPBE": -0.2}, {"member": "dmpd*, 2 in the cell, or 1.3 a nm² (dmpd is 2,4-dimethylpentadienyl, C7H11)", "note": "Its own record lists doubts.", "rev-vdW-DF2": -1.98, "r²SCAN+rVV10": -2.29, "optB88-vdW": -1.81, "RPBE": 0.0}, {"member": "hfac*, 2 in the cell, or 1.3 a nm² (hfac is hexafluoroacetylacetonate, C5HO2F6)", "note": "Its own record lists doubts.", "rev-vdW-DF2": -2.7, "r²SCAN+rVV10": -3.06, "optB88-vdW": -2.54, "RPBE": -0.7}, {"member": "(Cp)*, 3 in the cell, or 1.9 a nm² (Cp is cyclopentadienyl, C5H5)", "note": "Its own record lists doubts.", "rev-vdW-DF2": -1.95, "r²SCAN+rVV10": -2.31, "optB88-vdW": -1.73, "RPBE": 0.14}, {"member": "(EtCp)*, 3 in the cell, or 1.9 a nm² (EtCp is ethylcyclopentadienyl, C7H9)", "note": "Its own record lists doubts.", "rev-vdW-DF2": -1.88, "r²SCAN+rVV10": -2.2, "optB88-vdW": -1.71, "RPBE": 0.43}, {"member": "(MeCp)*, 3 in the cell, or 1.9 a nm² (MeCp is methylcyclopentadienyl, C6H7)", "note": "Its own record lists doubts.", "rev-vdW-DF2": -1.88, "r²SCAN+rVV10": -2.21, "optB88-vdW": -1.68, "RPBE": 0.21}, {"member": "chd*, 3 in the cell, or 1.9 a nm² (chd is 1,3-cyclohexadiene, C6H8)", "note": "Its own record lists doubts.", "rev-vdW-DF2": -1.91, "r²SCAN+rVV10": -2.15, "optB88-vdW": -1.75, "RPBE": 0.27}, {"member": "CH2CHCHCH2*, 2 in the cell, or 2.0 a nm²", "note": "Its own record lists doubts.", "rev-vdW-DF2": -1.61, "r²SCAN+rVV10": -1.91, "optB88-vdW": -1.53, "RPBE": 0.38}, {"member": "acac*, 4 in the cell, or 2.5 a nm² (acac is acetylacetonate, C5H7O2)", "note": "Its own record lists doubts.", "rev-vdW-DF2": -1.36, "r²SCAN+rVV10": -1.55, "optB88-vdW": -1.38, "RPBE": 0.68}, {"member": "CH2CHCH2*, 3 in the cell, or 2.9 a nm²", "note": "Its own record lists doubts.", "rev-vdW-DF2": -1.55, "r²SCAN+rVV10": -1.92, "optB88-vdW": -1.28, "RPBE": 1.02}, {"member": "PF3*, 3 in the cell, or 2.9 a nm²", "note": "Its own record lists doubts.", "rev-vdW-DF2": -2.38, "r²SCAN+rVV10": -2.76, "optB88-vdW": -2.18, "RPBE": -0.04}, {"member": "tmm*, 3 in the cell, or 2.9 a nm² (tmm is trimethylenemethane, C4H6)", "rev-vdW-DF2": 0.42, "r²SCAN+rVV10": -0.02, "optB88-vdW": 0.87, "RPBE": 3.55}, {"member": "Me-amd*, 5 in the cell, or 3.1 a nm² (Me-amd is N,N'-dimethylacetamidinate, C4H9N2)", "note": "Its own record lists doubts.", "rev-vdW-DF2": 0.18, "r²SCAN+rVV10": -0.31, "optB88-vdW": 0.42, "RPBE": 3.51}, {"member": "C2H5*, 5 in the cell, or 4.9 a nm²", "note": "Its own record lists doubts. ", "rev-vdW-DF2": -0.54, "r²SCAN+rVV10": -0.87, "optB88-vdW": -0.4, "RPBE": 2.02}, {"member": "CH3*, 6 in the cell, or 5.9 a nm²", "note": "Its own record lists doubts.", "rev-vdW-DF2": -0.99, "r²SCAN+rVV10": -1.24, "optB88-vdW": -0.99, "RPBE": 1.22}, {"member": "Cl*, 6 in the cell, or 5.9 a nm²", "note": "Its own record lists doubts.", "rev-vdW-DF2": -0.99, "r²SCAN+rVV10": -1.26, "optB88-vdW": -0.89, "RPBE": 1.29}, {"member": "CO*, 8 in the cell, or 7.9 a nm²", "note": "Its own record lists doubts.", "rev-vdW-DF2": -1.8, "r²SCAN+rVV10": -2.07, "optB88-vdW": -1.32, "RPBE": 1.54}, {"member": "O*, 10 in the cell, or 9.8 a nm²", "note": "Its own record lists doubts.", "rev-vdW-DF2": -1.16, "r²SCAN+rVV10": -1.67, "optB88-vdW": -0.97, "RPBE": 1.14}, {"member": "H*, 12 in the cell, or 11.8 a nm²", "note": "Its own record lists doubts.", "rev-vdW-DF2": -1.47, "r²SCAN+rVV10": -1.81, "optB88-vdW": -1.24, "RPBE": 0.47}], "agreement": {"margin": 0.05, "all methods but RPBE": {"on_each_member's_sign": {"agree": 21, "disagree": 1, "too_close_to_tell": 1}, "on_each_pair's_order": {"agree": 232, "disagree": 6, "too_close_to_tell": 15}}, "all methods": {"on_each_member's_sign": {"agree": 6, "disagree": 14, "too_close_to_tell": 3}, "on_each_pair's_order": {"agree": 220, "disagree": 16, "too_close_to_tell": 17}}, "r²SCAN+rVV10 against rev-vdW-DF2": {"on_each_member's_sign": {"agree": 21, "disagree": 1, "too_close_to_tell": 1}, "on_each_pair's_order": {"agree": 244, "disagree": 1, "too_close_to_tell": 8}, "mean_difference": -0.343, "mean_absolute_difference_as_percent_of_the_mean_size": 21.0, "mean_absolute_difference_in_changes_between_members_as_percent_of_their_mean_size": 9.9}, "optB88-vdW against rev-vdW-DF2": {"on_each_member's_sign": {"agree": 23, "disagree": 0}, "on_each_pair's_order": {"agree": 234, "disagree": 4, "too_close_to_tell": 15}, "mean_difference": 0.197, "mean_absolute_difference_as_percent_of_the_mean_size": 12.1, "mean_absolute_difference_in_changes_between_members_as_percent_of_their_mean_size": 13.8}, "RPBE against rev-vdW-DF2": {"on_each_member's_sign": {"agree": 8, "disagree": 13, "too_close_to_tell": 2}, "on_each_pair's_order": {"agree": 228, "disagree": 13, "too_close_to_tell": 12}, "mean_difference": 2.27, "mean_absolute_difference_as_percent_of_the_mean_size": 138.7, "mean_absolute_difference_in_changes_between_members_as_percent_of_their_mean_size": 53.7}}}]}